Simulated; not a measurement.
{"formula": "BaSrPtZn", "space_group": "R3m", "property": "Bader charges", "method": {"name": "r²SCAN+rVV10, with Bader's analysis of the density", "program": "our DFT code", "known_error": "In our tests on over 100 crystals, our DFT code's and VASP's mean charges of an element differed by 0.01 e in the median, and by about 0.3 e at most, in perchlorates, where our DFT code's match a calculation with all the electrons."}, "notes": ["A Bader charge is not an oxidation state: in a salt it's usually smaller, and in an alloy it also counts how the atoms share the space.", "Our own script averages the atoms' charges, and gives any maximum of the density on a bond between two like atoms of a non-metal or metalloid to those atoms.", "Electrons between the atoms, as in an electride, count as an atom's unless the density has a maximum there.", "The values leave out spin–orbit coupling."], "structure": {"cell": {"a": 4.448, "c": 24.204}, "sites": [["Ba", "3a", 0, 0, 0], ["Sr", "3a", 0, 0, 0.1686], ["Pt", "3a", 0, 0, 0.7548], ["Zn", "3a", 0, 0, 0.4219]], "relaxed_in": "r²SCAN+rVV10", "starting_structure": "a calculated one from the Alexandria database"}, "values": {"mean_charges_e": {"Ba": 0.97, "Sr": 0.85, "Pt": -1.68, "Zn": -0.14}, "mean_basin_volumes_Å3": {"Ba": 40.0, "Sr": 40.5, "Pt": 36.0, "Zn": 21.7}}, "ground_state": {"method": "r²SCAN+rVV10", "program": "our DFT code", "energy_above_hull_meV_per_atom": 0, "magnetic_order": "none"}, "run_times": {"this_property": ["Our DFT code, r²SCAN+rVV10 single point with Bader charges (4 atoms, 1,728 k-points): 53 s on 4 vCPUs (AMD EPYC)."]}}